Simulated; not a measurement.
{"material": "amorphous Ta₈₉Y₁₁ oxide", "nominal_atomic_percent": {"O": 70.5, "Ta": 26.25, "Y": 3.24}, "how_its_cells_were_made": "The learned potential PET-MAD-S 1.6 cooled 6 melts of about 102 atoms (starting temperature 4100 to 4500 K) at 91 to 99 K/ps, with its pressure corrected to DFT's, to 45% of their starting temperature, and then to 300 K in a few ps. VASP, in r²SCAN+rVV10 without spin, then relaxed each glass's atoms and volume at 0 K. Springs kept the hot anions from pairing. So fast a quench leaves more disorder than a real glass has, and the composition may really crystallise or unmix.", "cell": "Number 5 of 6. One cell's values scatter about the glass's.", "atoms_in_the_cell": {"O": 72, "Ta": 27, "Y": 3}, "structure": {"method": "A learned potential's quench, last relaxed in r²SCAN+rVV10 by our DFT code.", "cubic_cell_side_angstrom": 11.384, "positions_angstrom": {"O": [[5.96, 0.37, 10.58], [7.88, 9.66, 4.05], [5.4, 3.27, 2.22], [3.86, 8.1, 2.61], [4.83, 6.89, 4.82], [8.07, 8.05, 9.77], [10.47, 6.09, 6.08], [2.15, 8.33, 0.34], [2.23, 9.96, 7.52], [3.37, 0.84, 5.39], [7.26, 7.17, 6.59], [1.97, 0.68, 9.12], [8.97, 4.28, 10.17], [1.79, 2.71, 6.35], [4.52, 6.77, 11.06], [7.15, 3.0, 8.17], [0.05, 5.28, 9.1], [1.85, 7.04, 3.59], [8.69, 0.9, 9.56], [4.85, 5.86, 2.14], [8.13, 4.9, 1.36], [6.33, 0.69, 1.75], [1.81, 3.14, 0.65], [0.11, 8.7, 3.56], [3.37, 4.8, 4.93], [3.78, 1.72, 0.48], [10.94, 4.49, 0.27], [7.6, 6.07, 3.8], [2.55, 4.93, 2.26], [8.59, 1.02, 6.73], [10.65, 3.13, 2.19], [5.2, 9.46, 0.57], [5.78, 2.13, 4.75], [1.52, 7.41, 8.88], [9.18, 6.73, 0.12], [6.94, 7.53, 1.52], [10.55, 2.7, 7.92], [0.56, 4.84, 4.04], [2.05, 3.51, 8.66], [4.61, 0.15, 7.89], [8.2, 10.44, 0.31], [3.68, 10.91, 2.27], [9.26, 8.46, 1.91], [10.04, 10.56, 5.15], [6.21, 11.21, 5.86], [9.43, 6.4, 8.18], [10.68, 8.45, 7.58], [6.75, 5.63, 9.13], [7.47, 2.69, 0.01], [8.23, 2.9, 2.68], [1.99, 2.4, 3.48], [10.2, 11.07, 2.51], [10.64, 9.22, 10.67], [4.15, 5.35, 7.79], [3.82, 8.78, 9.4], [1.21, 0.2, 1.02], [1.01, 7.62, 5.94], [11.0, 1.68, 4.32], [3.24, 10.98, 10.8], [8.19, 0.9, 4.02], [6.28, 4.62, 6.25], [2.32, 5.47, 10.74], [4.89, 3.76, 9.99], [9.36, 1.5, 0.93], [9.64, 7.95, 4.9], [0.66, 0.62, 6.7], [1.51, 5.41, 6.91], [1.46, 10.85, 4.3], [0.48, 2.25, 10.13], [10.22, 6.3, 2.93], [4.49, 2.87, 7.19], [8.33, 9.53, 6.88]], "Ta": [[9.07, 8.8, 11.26], [8.55, 6.54, 2.15], [0.96, 2.02, 8.09], [8.76, 2.1, 8.16], [6.46, 6.13, 5.3], [9.7, 1.48, 2.95], [4.69, 11.32, 0.8], [7.64, 0.79, 11.19], [8.03, 10.87, 5.53], [2.95, 4.32, 6.7], [0.06, 6.74, 4.44], [8.45, 6.12, 9.75], [5.61, 4.24, 8.42], [9.07, 7.81, 6.71], [3.53, 6.22, 3.5], [0.9, 4.24, 10.39], [0.23, 6.62, 7.7], [2.79, 7.43, 10.31], [3.34, 10.53, 8.81], [1.4, 1.2, 4.94], [4.9, 1.22, 6.23], [9.76, 9.53, 3.49], [9.15, 3.51, 0.64], [6.53, 2.13, 3.02], [1.09, 3.75, 2.62], [5.13, 7.69, 1.22], [1.99, 1.22, 11.19]], "Y": [[2.0, 9.52, 2.34], [4.06, 4.11, 0.67], [0.57, 9.73, 6.15]]}}, "density": {"method": "The volume that VASP's r²SCAN+rVV10 gave after the learned potential's quench.", "known_error": "It was 4% from the measured density (root mean square) in 45 oxide glasses and dense films.", "g_per_cm3": 7.1}, "thermal_conductivity": {"method": "Calculated by the harmonic theory of Allen and Feldman, in r²SCAN+rVV10 without spin, by our plane-wave PAW DFT code. That relaxed the cell's atoms again at its volume, to 0.003 eV/Å, and found its force constants by perturbation theory, at 500 eV and Γ. They were interpolated to 4×4×4 wavevectors, with the long-ranged forces of the Born charges. A mode's diffusivity sums its couplings to the others by the heat flux, and we gave that sum's delta function a Gaussian's standard deviation of 1.1 meV, which is four spacings of the lower half of the modes. The modes have Bose–Einstein statistics, and the structure is frozen at every temperature. Anharmonicity, the long free paths of sound waves, any electrons' heat and a film's interfaces are left out.", "known_error": "It usually reads low, and it failed its check on films. For about 55 bulk oxide glasses at room temperature, it gave a median 0.8 of the measured value, and 0.65 to 1.1 for eight in ten. About a quarter of those were measured as diffusivities, which we multiplied by our own heat capacities. For 19 oxide and nitride films the median was 0.8 too, but that range was 0.5 to 1.6, and it predicted the changes between one laboratory's films no better than assuming none. In–Zn and In–Ga–Zn oxides read 0.45 to 0.75, and no oxide of Hf or Zr could be checked. Other temperatures are nearly unchecked, and the cold values can be much lower still, as Si₃N₄'s was at 100 K.", "cautions": ["Some of these results are doubtful; see the notes after them."], "at_300_k_w_per_m_k": 0.638, "along_x_y_and_z_at_300_k_w_per_m_k": [0.633, 0.663, 0.617], "by_temperature_w_per_m_k": {"100 K": 0.342, "150 K": 0.451, "200 K": 0.531, "250 K": 0.592, "300 K": 0.638, "400 K": 0.699, "500 K": 0.735, "600 K": 0.758}, "notes_on_the_results": {"cautions": ["In this cell, some interpolated modes away from Γ are imaginary, and are left out."]}}, "dielectric_response": {"method": "Perturbation theory in r²SCAN+rVV10 by our DFT code, on a shifted 2×2×2 mesh, with the ions' part from the harmonic modes at Γ. One soft mode can dominate that part in a cell.", "known_error": "These weren't themselves checked against measurements. In 356 oxide cells both constants were a median 2% above those of a method in VASP, whose static constant erred by about 25% against measured oxides. That one was 1.6 to 1.8 times too high for five of nine films with much La or Zr, and only 0.4 to 0.6 of the four highest measured constants, those of Nb₂O₅, SrTa₂O₆, LaLuO₃ and a bismuth borate.", "electronic_dielectric_constant": 4.05, "static_dielectric_constant": 18.6, "mean_born_charges_e": {"O": -2.39, "Ta": 5.9, "Y": 4.35}}, "run_times": ["r²SCAN+rVV10 relaxation, perturbation theory with a field and Allen–Feldman sums in our DFT code (102 atoms): 667 s on 16 vCPUs (AMD EPYC)."]}